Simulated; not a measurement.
{"formula": "KTl2Sc3F12", "space_group": "R-3m", "property": "relaxed structure and formation energy", "method": {"name": "r²SCAN", "program": "our DFT code", "known_error": "On oxides and halides in our tests, it missed measured formation enthalpies by 0.07 eV per atom and volumes by 1% on average. Its competing phases and elements may have used any of our builds. Put on one zero, their energies agreed within 0.13 meV per atom in nine of ten, but about one magnetic run in fifty ended in another state."}, "notes": ["A learned potential took the relaxation's first steps, and DFT finished it. No distortion of lower symmetry was looked for, except any that an order of spins or orbitals brings, so the crystal may be unstable against one.", "The values with spin–orbit coupling rest on a further run, with no atom moved. All the others leave it out. In our tests on six compounds, our DFT code and VASP differed by 0.01 eV per atom on average in the coupling's effect on the formation energy.", "The hull is built from a list of measured and predicted phases of these elements, in the same method. Most of those were relaxed by a learned potential and then loosely by DFT, which in a few left the potential's cell as it was.", "In our tests the cohesive energies of 22 transition metals missed by 0.4 eV per atom on average, and a compound carries its elements' errors in proportion.", "Without spin–orbit coupling, which lowers free atoms of Tl, Pb, Bi and Po, the cohesive energy is too high.", "A label such as F1 counts that element's sites, in the structure's order.", "The formation energy is relative to bcc K, hcp Tl, hcp Sc (ferromagnetic in r²SCAN, unlike the real metal; the moments lower that metal by about 40 meV per Sc atom) and F₂ molecules.", "Our list of phases has no other structure of this formula, so none was compared.", "The gap of a halide in r²SCAN is typically 25 to 35% too narrow, by our tests."], "values": {"formation_energy_eV_per_atom": -3.624, "energy_above_hull_meV_per_atom": 16, "cohesive_energy_eV_per_atom": 5.16, "band_gap_eV": 5.66, "gap_is_direct": true, "least_direct_gap_eV": 5.66, "density_g_per_cm3": 4.31, "volume_Å3_per_atom": 17.34, "magnetic_order": "none", "formation_energy_with_spin_orbit_eV_per_atom": -3.602, "band_gap_with_spin_orbit_eV": 5.59, "least_direct_gap_with_spin_orbit_eV": 5.59, "dimensions_of_bonding": 3, "is_polar": false, "nearest_neighbours_Å": {"Sc–F": 1.97, "Tl–F": 2.55, "K–F": 2.79}, "neighbours": {"K": "12 F (6 at 2.79 and 6 at 3.12 Å) [distorted KF₁₂ icosahedron]", "Tl": "3 F at 2.55 Å [TlF₃ trigonal pyramid]", "Sc": "6 F (2 at 1.97 and 4 at 2.04 Å) [ScF₆ octahedron]", "F1": "2 Sc at 2.04 Å (145° apart) and 1 K at 3.12 Å", "F2": "1 Sc at 1.97 Å, 1 Tl at 2.55 Å and 1 K at 2.79 Å"}, "shortest_distances_of_other_pairs_Å": {"K–Sc": 3.73, "Sc–Sc": 3.89}, "lowest_mixture_of_other_formulas": [{"formula": "KSc2F7", "space_group": "Cmmm", "share_of_atoms": 0.556, "formation_energy_eV_per_atom": -4.063, "structure_is_from": "the Materials Project"}, {"formula": "Tl2ScF5", "space_group": "C2/c", "share_of_atoms": 0.444, "formation_energy_eV_per_atom": -3.112, "structure_is_from": "Alexandria"}], "energy_above_that_mixture_meV_per_atom": 16}, "structure": {"cell": {"a": 7.781, "c": 17.858}, "sites": [["K", "3a", 0, 0, 0], ["Tl", "6c", 0, 0, 0.3704], ["Sc", "9d", 0.5, 0, 0.5], ["F", "18h", 0.1214, 0.8786, 0.1487], ["F", "18h", 0.1414, 0.8586, 0.7246]], "relaxed_in": "r²SCAN", "before_relaxation": {"source": "a calculated one from the Alexandria database", "space_group": "R-3m", "cell": {"a": 7.895, "c": 18.613}, "sites": [["K", "3a", 0, 0, 0], ["Tl", "6c", 0, 0, 0.3627], ["Sc", "9d", 0.5, 0, 0.5], ["F", "18h", 0.1213, 0.8787, 0.1521], ["F", "18h", 0.1453, 0.8547, 0.7274]]}}, "notes_on_the_results": {"notes": ["Through its 3 F, Tl shares corners with 3 Sc. Through its 6 F, Sc shares corners with 2 Tl and 4 Sc (Sc–F–Sc 145°). That count leaves out K.", "No moments survive from a start with parallel spins.", "The band gap is direct, at Γ."]}, "run_times": {"relaxation_and_ground_state": ["The learned potential PET-MAD, first guess at the structure, which DFT may not use (18 atoms): 12 s on 4 vCPUs (AMD EPYC).", "Our DFT code, r²SCAN single point, 2 runs (18 atoms, 3×3×3 k-mesh): 7 s and 14 s (spin-polarised) on 4 vCPUs (Intel Xeon).", "Our DFT code, r²SCAN relaxation (18 atoms, 3×3×3 k-mesh, 7 steps): 18 s on 4 vCPUs (Intel Xeon).", "Our DFT code, r²SCAN relaxation (18 atoms, 5×5×5 k-mesh, 2 steps): 6 s on 16 vCPUs (Intel Xeon).", "Our DFT code, r²SCAN single point with band energies (18 atoms, 3×3×3 k-mesh, bands at 49 k-points): 4 s on 16 vCPUs (AMD EPYC).", "Our DFT code, r²SCAN single point with band energies (18 atoms, 3×3×3 k-mesh, bands at 3 k-points): 10 s on 4 vCPUs (Intel Xeon).", "Our DFT code, r²SCAN+SOC single point with band energies (18 atoms, 3×3×3 k-mesh, bands at 8 k-points): 7 s on 16 vCPUs (Intel Xeon).", "Together these used 8.6 vCPU-minutes."]}}